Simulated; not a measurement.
{"material": "amorphous Hf₅₁Ba₁₇Al₁₆Ta₁₆ oxide", "family": "amorphous high-κ oxides", "design": {"base": "Hf", "second": "Ba", "second_percent": 17, "third": "Al", "third_percent": 16, "fourth": "Ta", "fourth_percent": 16, "nitrogen": 0}, "nominal_atomic_percent": {"Al": 5.65, "Ba": 6.01, "Hf": 18.02, "O": 64.66, "Ta": 5.65}, "method": "One cell of this glass, which learned potentials quenched from the melt and DFT then relaxed. One cell's values scatter about the glass's. Springs kept the hot anions from pairing. So fast a quench leaves more disorder than a real glass has, and the composition may really crystallise or unmix. VASP then calculated the cells in r²SCAN+rVV10 at one k-point, without spin. A cell counts as relaxed if no force is over 0.15 eV/Å. A learned potential proposes how the ions follow a strain or a field, and directions in which it slides are pinned. That can leave one cell's modulus a fifth too high. The moduli are Voigt's averages, an upper bound. Neighbours are counted within 1.32 times the cation's usual distance to its three nearest anions, and their means are over the cations. The mean bond length averages each kind of bond's median. The formation energy is from the elements' crystals and molecules, whose runs had their own cutoff and k-meshes, with no correction. The electrons' responses are plain r²SCAN's. The spectrum is of independent electrons on a finer mesh, with the empty bands raised by HSE06's shift. Tauc's line is fitted where α is 30,000 to 200,000 per cm, and no gap is given where it ends well below the cells' lowest transitions. The index is at 633 nm, from ε∞ in a finite field, with that spectrum's dispersion.", "check_against_measurements": {"summary": "Against measurements on dense films and bulk glasses of oxides and oxynitrides, this method's mean error, and its root-mean-square error in a change, were: density 1% low and 5% (45 cases); Young's modulus 18% low and 21% (29 cases); index 1% high and 3% (34 cases); dielectric constant κ 3% low and 37% (76 cases); Tauc gap 13% low and 23% (31 cases, and 1 with no value). Over amorphous materials of all sorts, they were 1% high and 2% for 50 bond lengths, and 1% high and 13% for 53 coordination numbers. No formation energy or thermal conductivity was compared.", "properties": {"density": {"bar": "met", "least_change_taken_as_resolved": "12%"}, "Young's modulus": {"bar": "missed, with an error in a change of 21% (23% among films), against a bar of 11% and 64% for predicting no change", "least_change_taken_as_resolved": "26%"}, "refractive index": {"bar": "missed, with an error in a change of 4.1% among films, against a bar of 3.5% and 19% for predicting no change", "least_change_taken_as_resolved": "7%"}, "dielectric constant κ": {"bar": "missed, with an error in a change of 37% (45% among films), against a bar of 15% and 90% for predicting no change", "least_change_taken_as_resolved": "57%"}, "Tauc gap": {"bar": "missed, with an error in a change of 23%, against a bar of 9% and 39% for predicting no change", "least_change_taken_as_resolved": "26%"}, "mean bond length": {"bar": "missed, with an error in a change of 2.7% among films, against a bar of 2% and 22% for predicting no change", "least_change_taken_as_resolved": "4%"}, "mean coordination number": {"bar": "missed, with an error in a change of 13% (15% among films), against a bar of 10% and 69% for predicting no change", "least_change_taken_as_resolved": "17%"}}}, "atoms_in_the_cell": {"Al": 6, "Ba": 6, "Hf": 18, "O": 66, "Ta": 6}, "density_g_per_cm3": 7.621, "youngs_modulus_gpa": 109.313, "mean_coordination": 6.361, "mean_bond_length_angstrom": 2.228, "formation_energy_ev_per_atom": -3.49, "static_dielectric_constant": 14.615, "refractive_index": 1.967, "tauc_gap_ev": 5.384, "bulk_modulus_gpa": 95.362, "shear_modulus_gpa": 41.756, "electronic_dielectric_constant": 3.763, "hse06_gap_between_levels_at_gamma_ev": 5.103, "failures": [], "structure_from_the_learned_potential": {"cubic_cell_side_angstrom": 11.155, "positions_angstrom": {"Al": [[7.926, 6.551, 5.519], [2.474, 3.941, 10.401], [2.033, 0.017, 2.468], [8.216, 3.722, 7.573], [0.189, 4.817, 0.808], [2.444, 3.413, 4.925]], "Ba": [[0.121, 5.898, 4.799], [2.944, 11.061, 9.873], [10.495, 0.523, 0.699], [7.335, 0.257, 9.086], [7.402, 0.247, 4.819], [5.455, 4.191, 5.278]], "Hf": [[10.218, 8.02, 7.748], [0.038, 10.876, 7.585], [8.79, 3.677, 10.6], [1.192, 8.23, 1.704], [2.295, 5.373, 7.583], [0.101, 9.964, 4.385], [6.649, 2.174, 1.466], [5.817, 4.892, 0.041], [4.942, 10.674, 2.084], [9.131, 7.236, 10.814], [2.201, 8.665, 6.864], [3.348, 2.499, 1.647], [3.111, 0.257, 5.144], [1.589, 7.401, 9.833], [5.869, 8.098, 0.542], [3.919, 8.316, 3.912], [7.009, 6.397, 8.412], [3.64, 5.544, 2.39]], "O": [[0.05, 9.119, 6.21], [0.716, 3.259, 4.849], [2.03, 5.405, 9.676], [4.849, 1.335, 0.896], [0.201, 1.749, 7.097], [3.816, 3.884, 7.773], [9.509, 9.942, 8.051], [4.579, 6.434, 0.751], [2.044, 8.778, 11.152], [1.045, 9.162, 8.554], [10.436, 4.446, 2.341], [10.248, 8.345, 1.008], [5.421, 8.621, 2.431], [9.412, 6.933, 6.335], [7.074, 6.501, 10.842], [4.152, 3.599, 10.592], [8.412, 5.186, 4.254], [4.7, 10.283, 4.406], [3.044, 9.675, 2.29], [7.696, 4.231, 1.324], [2.988, 7.224, 8.288], [7.076, 2.81, 3.379], [7.83, 8.396, 1.118], [10.79, 7.215, 9.564], [3.801, 9.699, 7.798], [2.0, 4.048, 0.955], [8.329, 4.864, 8.999], [7.427, 5.147, 6.688], [1.895, 1.155, 1.121], [10.801, 8.051, 3.458], [2.422, 7.092, 2.921], [6.622, 3.104, 10.458], [9.26, 10.198, 3.318], [9.127, 3.034, 6.163], [3.562, 0.958, 3.041], [3.471, 2.133, 5.537], [3.066, 3.752, 3.307], [5.273, 9.914, 0.159], [1.329, 0.504, 4.119], [10.862, 3.356, 10.761], [5.812, 8.099, 8.987], [8.478, 7.702, 8.951], [1.938, 10.88, 6.695], [0.944, 6.89, 7.011], [0.592, 4.194, 7.847], [6.722, 0.344, 2.378], [1.941, 2.527, 9.55], [0.136, 0.668, 9.375], [8.029, 7.69, 4.028], [2.643, 4.988, 5.643], [4.743, 6.305, 3.738], [10.163, 0.206, 5.534], [6.663, 2.804, 7.633], [2.122, 9.161, 4.729], [8.416, 1.853, 0.527], [6.442, 10.266, 6.98], [4.877, 1.284, 8.966], [4.084, 8.006, 5.916], [0.977, 6.454, 0.705], [6.625, 7.399, 6.538], [0.582, 10.145, 2.302], [5.598, 5.168, 9.174], [9.69, 5.435, 0.145], [9.604, 2.231, 3.607], [5.044, 3.927, 1.755], [9.254, 2.588, 8.829]], "Ta": [[5.149, 3.074, 8.819], [8.708, 3.893, 3.001], [5.374, 8.799, 7.282], [0.176, 2.65, 8.856], [9.031, 8.494, 2.701], [10.478, 2.117, 5.327]]}}, "structure_relaxed_by_dft": {"cubic_cell_side_angstrom": 11.137, "positions_angstrom": {"Al": [[7.959, 6.439, 5.409], [2.548, 3.985, 10.415], [2.02, 11.121, 2.561], [8.236, 3.751, 7.639], [0.206, 4.865, 0.832], [2.482, 3.326, 4.998]], "Ba": [[0.141, 5.838, 4.766], [2.898, 11.064, 9.844], [10.43, 0.536, 0.744], [7.104, 10.882, 9.076], [7.434, 0.431, 4.738], [5.473, 4.19, 5.251]], "Hf": [[10.164, 7.976, 7.711], [11.081, 10.886, 7.637], [8.809, 3.779, 10.653], [1.193, 8.247, 1.715], [2.374, 5.432, 7.576], [0.074, 9.972, 4.424], [6.549, 2.23, 1.46], [5.832, 4.907, 0.03], [4.927, 10.619, 2.131], [9.071, 7.269, 10.759], [2.12, 8.674, 6.818], [3.304, 2.417, 1.718], [3.17, 0.116, 5.321], [1.544, 7.432, 9.823], [5.854, 8.051, 0.651], [3.868, 8.192, 3.887], [6.954, 6.432, 8.318], [3.581, 5.441, 2.357]], "O": [[11.107, 9.07, 6.208], [0.755, 3.217, 4.861], [2.17, 5.464, 9.667], [4.765, 1.27, 0.901], [0.17, 1.783, 7.167], [3.859, 3.869, 7.761], [9.433, 9.903, 8.097], [4.57, 6.381, 0.779], [1.977, 8.841, 11.12], [0.985, 9.156, 8.541], [10.459, 4.422, 2.344], [10.245, 8.356, 0.962], [5.431, 8.577, 2.494], [9.394, 6.872, 6.291], [6.988, 6.614, 10.735], [4.224, 3.613, 10.532], [8.418, 5.046, 4.226], [4.729, 10.117, 4.406], [3.008, 9.603, 2.299], [7.536, 4.48, 1.322], [2.981, 7.394, 8.306], [6.985, 2.825, 3.35], [7.835, 8.458, 1.082], [10.724, 7.174, 9.524], [3.861, 9.989, 7.058], [2.083, 4.101, 1.001], [8.304, 4.958, 9.038], [7.436, 5.151, 6.705], [1.841, 1.122, 1.203], [10.824, 8.024, 3.419], [2.38, 7.009, 2.902], [6.691, 3.038, 10.512], [9.23, 10.149, 3.399], [9.17, 3.105, 6.248], [3.586, 0.869, 3.108], [3.491, 2.03, 5.611], [3.102, 3.662, 3.372], [5.238, 9.825, 0.153], [1.355, 0.459, 4.2], [10.905, 3.49, 10.766], [5.734, 8.23, 8.632], [8.397, 7.736, 8.884], [1.719, 10.846, 6.687], [0.956, 6.861, 7.004], [0.725, 4.209, 7.888], [6.721, 0.346, 2.274], [1.976, 2.534, 9.651], [0.149, 0.706, 9.432], [8.078, 7.53, 3.906], [2.666, 4.932, 5.657], [4.716, 6.232, 3.682], [10.119, 0.229, 5.592], [6.706, 2.813, 7.65], [2.097, 9.127, 4.732], [8.601, 2.286, 1.038], [6.578, 10.199, 6.74], [4.882, 1.224, 8.942], [3.95, 7.759, 5.861], [1.0, 6.476, 0.67], [6.595, 7.338, 6.271], [0.549, 10.146, 2.335], [5.646, 5.145, 9.13], [9.656, 5.519, 0.232], [9.539, 2.228, 3.695], [4.995, 3.84, 1.716], [9.296, 2.693, 8.922]], "Ta": [[5.179, 3.03, 8.801], [8.691, 3.817, 2.871], [5.397, 8.779, 6.885], [0.22, 2.695, 8.908], [9.059, 8.468, 2.668], [10.475, 2.133, 5.389]]}}, "run_times": ["melt and quench on the learned potential PET-MAD-S 1.6 (with VASP's single points, to correct its pressure), 6 runs (96 to 102 atoms): 6,285 to 9,262 s each on 4 vCPUs (AMD EPYC).", "r²SCAN+rVV10 relaxation in VASP, 6 runs (96 to 102 atoms): 331 to 1,848 s each on 16 vCPUs (AMD EPYC, Intel Xeon).", "r²SCAN response to a field in VASP, 4 runs (96 to 102 atoms): 1,031 to 2,199 s each on 16 vCPUs (AMD EPYC, Intel Xeon).", "r²SCAN+rVV10 force constants in VASP, 4 runs (96 to 102 atoms): 331 to 863 s each on 16 vCPUs (AMD EPYC).", "r²SCAN+rVV10 elastic constants in VASP, 6 runs (96 to 102 atoms): 909 to 2,317 s each on 16 vCPUs (AMD EPYC, Intel Xeon).", "HSE06 levels in VASP, 4 runs (96 to 102 atoms): 159 to 430 s each on 16 vCPUs (AMD EPYC, Intel Xeon).", "r²SCAN optical spectrum in VASP, 4 runs (96 to 102 atoms): 336 to 845 s each on 16 vCPUs (AMD EPYC)."]}